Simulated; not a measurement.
{"formula": "RbY5Se8", "space_group": "C2/m", "property": "relaxed structure and formation energy", "method": {"name": "r²SCAN+rVV10", "program": "dft"}, "notes": ["A learned potential took the relaxation's first steps, and DFT finished it. No distortion of lower symmetry was looked for, except any that an order of spins or orbitals brings, so the crystal may be unstable against one.", "The hull is built from a list of measured and predicted phases of these elements, in the same method. Most of those were relaxed by a learned potential and then loosely by DFT, which in a few left the potential's cell as it was.", "In our tests the cohesive energies of 22 transition metals missed by 0.4 eV per atom on average, and a compound carries its elements' errors in proportion.", "A label such as Y1 counts that element's sites, in the structure's order.", "The formation energy is relative to bcc Rb, hcp Y (ferromagnetic in r²SCAN+rVV10, unlike the real metal; the moments lower that metal by about 40 meV per Y atom) and trigonal Se.", "Our list of phases has no other structure of this formula, so none was compared.", "The gap in r²SCAN+rVV10 is typically 20 to 30% too narrow, by our tests."], "values": {"formation_energy_eV_per_atom": -2.131, "energy_above_hull_meV_per_atom": 19, "cohesive_energy_eV_per_atom": 5.29, "band_gap_eV": 2.06, "gap_is_direct": false, "least_direct_gap_eV": 2.15, "density_g_per_cm3": 4.61, "volume_Å3_per_atom": 29.86, "magnetic_order": "none", "dimensions_of_bonding": 3, "is_polar": false, "nearest_neighbours_Å": {"Y–Se": 2.78, "Rb–Se": 3.69}, "neighbours": {"Rb": "10 Se (4 at 3.69, 4 at 4.10 and 2 at 4.17 Å) and 2 Rb at 4.12 Å", "Y1 and Y3": "6 Se at 2.78 to 2.98 Å [YSe₆ octahedron, angles 81 to 96°]", "Y2": "6 Se at 2.78 to 3.00 Å [YSe₆ octahedron, angles 81 to 105°]", "Se1": "4 Y (2 at 2.82, 1 at 2.85 and 1 at 2.87 Å) and 1 Rb at 4.17 Å", "Se2": "5 Y (1 at 2.84, 2 at 2.98 and 2 at 3.00 Å)", "Se3 and Se4": "3 Y at 2.78 to 2.88 Å and 2 Rb at 3.69 to 4.10 Å"}, "shortest_distances_of_other_pairs_Å": {"Y–Y": 3.79}, "lowest_mixture_of_other_formulas": [{"formula": "Y2Se3", "space_group": "Fddd", "share_of_atoms": 0.714, "formation_energy_eV_per_atom": -2.192, "structure_is_from": "the Materials Project"}, {"formula": "RbYSe2", "space_group": "R-3m", "share_of_atoms": 0.286, "formation_energy_eV_per_atom": -2.043, "structure_is_by_analogy": true}], "energy_above_that_mixture_meV_per_atom": 19}, "structure": {"cell": {"a": 21.11, "b": 4.123, "c": 9.898, "beta": 103.95}, "sites": [["Rb", "2a", 0, 0, 0], ["Y", "2d", 0, 0.5, 0.5], ["Y", "4i", 0.1549, 0, 0.4481], ["Y", "4i", 0.2021, 0, 0.8424], ["Se", "4i", 0.0776, 0, 0.6504], ["Se", "4i", 0.2717, 0, 0.3545], ["Se", "4i", 0.3321, 0, -0.0002], ["Se", "4i", 0.4202, 0, 0.6981]], "relaxed_in": "r²SCAN+rVV10", "before_relaxation": {"source": "a calculated one from the Alexandria database", "space_group": "C2/m", "cell": {"a": 21.319, "b": 4.154, "c": 10.096, "beta": 104.4}, "sites": [["Rb", "2a", 0, 0, 0], ["Y", "2d", 0, 0.5, 0.5], ["Y", "4i", 0.155, 0, 0.4509], ["Y", "4i", 0.2035, 0, 0.8413], ["Se", "4i", 0.0783, 0, 0.649], ["Se", "4i", 0.2706, 0, 0.3543], ["Se", "4i", 0.3318, 0, 0.005], ["Se", "4i", 0.4202, 0, 0.6947]]}}, "notes_on_the_results": {"notes": ["Through its 6 Se, Y1 shares edges with 6 Y, and corners with 4 Y (Y–Se–Y 133°). Through its 6 Se, Y2 shares a face with 1 Y, edges with 6 Y, and corners with 4 Y (Y–Se–Y 122 to 139°). Through its 6 Se, Y3 shares a face with 1 Y, edges with 4 Y, and corners with 6 Y (Y–Se–Y 122 to 139°). That count leaves out Rb.", "The relaxed crystal is itself among the listed phases, one from Alexandria.", "No moments survive from a start with parallel spins.", "The band gap is indirect, from Γ to the zone-boundary point k = (1, 0, 0). The least direct gap lies at a point near k = (0.67, 0, 0.11). Here k is in the reciprocal axes of the conventional cell."], "on_the_method": {"known_error": "On compounds with a large volume per atom in our tests, it missed measured formation enthalpies by 0.06 eV per atom and volumes by 1.7% on average. Its competing phases and elements may have used any of our builds. Put on one zero, their energies agreed within 0.13 meV per atom in nine of ten, but about one magnetic run in fifty ended in another state."}}, "run_times": {"relaxation_and_ground_state": ["The learned potential PET-MAD, first guess at the structure, which DFT may not use (14 atoms): 10 s on 4 vCPUs (AMD EPYC).", "r²SCAN+rVV10 single point (14 atoms, 24 k-points, spin-polarised): 39 s on 4 vCPUs (Intel Xeon).", "r²SCAN+rVV10 single point (14 atoms, 108 k-points): 10 s on 16 vCPUs (Intel Xeon).", "r²SCAN+rVV10 relaxation (14 atoms, 24 k-points, 5 steps): 9 s on 16 vCPUs (Intel Xeon).", "r²SCAN+rVV10 single point with band energies, 2 runs (14 atoms, 24 k-points): 5 s (bands at 21 k-points) and 15 s (bands at 61 k-points) on 16 vCPUs.", "Together these used 14 vCPU-minutes."]}}